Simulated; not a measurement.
{"material": "amorphous Be₀.₆Ti₀.₄O₁.₄ on GaN", "family": "amorphous insulators on GaN and silicon carbide", "design": {"channel": "GaN", "host": "Be", "guest": "Ti", "share": 0.4, "nitrogen": 0}, "what": "one cell of amorphous Be₀.₆Ti₀.₄O₁.₄", "formula": "Be30Ti20O70", "method": "Quenched from the melt with the learned potential PET-MAD, which also gave the vibrations, and relaxed with its cell in r²SCAN (our DFT code). The gap with vibrations is from one snapshot, so its difference from the gap at rest is noisy. A gap is at Γ. It passes over one filled level for every 20 anions, and up to as many empty ones that are spread over fewer than ten atoms. The optical permittivity is from r²SCAN in VASP.", "check_against_measurements": {"summary": "Barriers for holes were compared with 18 photoemission values from three groups, mostly of simple oxides on GaN. A change of insulator within one group's values was 0.63 eV off, against 1.03 eV for predicting no change, but among the metal oxides alone it was hardly better than predicting no change. Barriers for electrons failed the same check (1.6 eV off, no better than no change), and oxynitrides, the interface's own dipole and the other properties are unchecked.", "properties": {"barrier for holes": {"bar": "missed, with an error in a change of 0.63 eV, where 0.5 was allowed and predicting no change gives 1.03", "least_change_taken_as_resolved": "0.65 eV"}}, "failed": {"barrier for electrons": "an error in a change of 1.63 eV, against a bar of 0.50 and 1.60 for predicting no change"}}, "known_limit": "Against 12 measured cases on GaN and SiC, ten of this method's conduction edges were within about 0.8 eV, as often high as low. MgO's was about 3 eV too low, and that of an oxide of Al and Ti 1.5 eV too high. So a change in the barrier for electrons between insulators was no better than predicting none.", "caveats": ["By our own rule, a cell is partly crystallised if its cations' strongest Bragg peak is over half a perfect crystal's. Glassy ones have 0.15 to 0.4 of it, and some lie between.", "The hybrid's gaps of these glasses can miss those of real films by about 2 eV either way. Silica's is 9.9 eV against a measured 8.9 (Afanas'ev and Stesmans, 2000), and MgO's barriers on GaN are 2.3 eV for holes and 0.1 for electrons, against a measured 1.2 and 2.8 (Supardan and colleagues, 2019)."], "quench_ps": 14.7, "partly_crystallised": false, "density_g_cm3": 2.958, "optical_permittivity_zz": 3.73, "gap_ev": {"r2scan": 3.431, "hse06": 4.705, "dielectric_dependent_pbe0": 5.662, "dielectric_dependent_pbe0_with_vibrations": 5.298}, "cations": {"Be": {"anions_around": 3.467, "median_bond_angstrom": 1.583}, "Ti": {"anions_around": 5.4, "median_bond_angstrom": 1.923}}, "largest_force_left_ev_angstrom": 0.069, "structure_from_learned_potential": {"lattice_angstrom": [[10.958, 0.0, 0.0], [0.0, 10.958, 0.0], [0.0, 0.0, 10.958]], "sites_fractional": [["Be", 0.6829, 0.234, 0.1599], ["O", 0.1735, 0.4059, 0.0683], ["Be", 0.2475, 0.0764, 0.4228], ["O", 0.3334, 0.7787, 0.2768], ["O", 0.4919, 0.9582, 0.2975], ["O", 0.5686, 0.8605, 0.1026], ["O", 0.0163, 0.0432, 0.9406], ["Be", 0.6829, 0.884, 0.6234], ["O", 0.6417, 0.3521, 0.7927], ["Be", 0.3866, 0.2074, 0.241], ["O", 0.463, 0.5058, 0.0476], ["Ti", 0.4961, 0.3197, 0.6162], ["O", 0.7969, 0.1637, 0.9143], ["O", 0.7207, 0.8897, 0.2915], ["Ti", 0.0553, 0.868, 0.3706], ["O", 0.4519, 0.1952, 0.7275], ["O", 0.5497, 0.7443, 0.3512], ["O", 0.3931, 0.637, 0.7914], ["O", 0.8237, 0.5674, 0.3024], ["O", 0.3516, 0.9962, 0.0895], ["O", 0.6524, 0.1186, 0.3782], ["O", 0.1366, 0.9053, 0.2258], ["O", 0.7237, 0.5713, 0.733], ["O", 0.2532, 0.6233, 0.0075], ["O", 0.2236, 0.1637, 0.5465], ["Be", 0.713, 0.6046, 0.0201], ["Ti", 0.9077, 0.111, 0.0657], ["O", 0.9102, 0.9621, 0.3487], ["Be", 0.2648, 0.6651, 0.3328], ["Be", 0.9902, 0.2898, 0.188], ["Ti", 0.1035, 0.0021, 0.8076], ["Ti", 0.9035, 0.8521, 0.9297], ["Ti", 0.3104, 0.9386, 0.2461], ["O", 0.0945, 0.045, 0.4209], ["Ti", 0.3658, 0.8245, 0.7654], ["O", 0.7892, 0.4954, 0.9756], ["Be", 0.971, 0.0962, 0.3527], ["Be", 0.6071, 0.619, 0.3876], ["O", 0.9133, 0.3724, 0.8177], ["O", 0.1997, 0.6118, 0.6426], ["O", 0.4585, 0.9571, 0.7865], ["Be", 0.8599, 0.4305, 0.294], ["Be", 0.1309, 0.4544, 0.2893], ["O", 0.9516, 0.2888, 0.0498], ["Ti", 0.4821, 0.3421, 0.0699], ["O", 0.401, 0.3274, 0.4724], ["O", 0.8421, 0.7039, 0.8793], ["O", 0.7433, 0.9133, 0.9504], ["Be", 0.5874, 0.8505, 0.2507], ["O", 0.2388, 0.1047, 0.8237], ["Be", 0.6311, 0.4747, 0.7282], ["O", 0.018, 0.8382, 0.5482], ["O", 0.3469, 0.591, 0.4488], ["O", 0.0281, 0.5578, 0.9347], ["Be", 0.1167, 0.6624, 0.9775], ["Be", 0.9566, 0.4346, 0.5367], ["Be", 0.888, 0.5713, 0.905], ["Ti", 0.4577, 0.8514, 0.4456], ["Be", 0.8446, 0.6745, 0.2191], ["Be", 0.8525, 0.8914, 0.2337], ["O", 0.8053, 0.9467, 0.5884], ["O", 0.8452, 0.406, 0.4567], ["Be", 0.6774, 0.7986, 0.0292], ["Be", 0.7039, 0.0633, 0.9721], ["Be", 0.0222, 0.3353, 0.7411], ["O", 0.2392, 0.5474, 0.2457], ["O", 0.7608, 0.315, 0.2622], ["O", 0.9621, 0.8826, 0.7784], ["O", 0.5393, 0.5017, 0.3369], ["O", 0.6137, 0.68, 0.9402], ["O", 0.9153, 0.9374, 0.1097], ["O", 0.2999, 0.118, 0.2977], ["O", 0.5132, 0.4906, 0.6415], ["O", 0.4074, 0.7635, 0.5993], ["O", 0.7019, 0.6234, 0.4931], ["O", 0.5237, 0.1876, 0.1954], ["O", 0.1342, 0.3181, 0.8292], ["O", 0.3732, 0.3457, 0.211], ["Ti", 0.3902, 0.4489, 0.349], ["Be", 0.5555, 0.0835, 0.2842], ["O", 0.645, 0.3188, 0.046], ["Ti", 0.2162, 0.3283, 0.546], ["Ti", 0.7637, 0.3305, 0.9001], ["Ti", 0.3665, 0.5947, 0.6168], ["O", 0.1381, 0.7085, 0.4011], ["O", 0.1892, 0.3985, 0.4043], ["Ti", 0.7505, 0.263, 0.4235], ["Ti", 0.7513, 0.9917, 0.4291], ["O", 0.0298, 0.0571, 0.6636], ["O", 0.9493, 0.7711, 0.2496], ["O", 0.7581, 0.7043, 0.1115], ["O", 0.6378, 0.285, 0.5498], ["O", 0.383, 0.2846, 0.9508], ["O", 0.5947, 0.9246, 0.5174], ["O", 0.0008, 0.4086, 0.2588], ["O", 0.9817, 0.1548, 0.2215], ["O", 0.7456, 0.1073, 0.1176], ["Be", 0.0306, 0.8458, 0.1371], ["Be", 0.5038, 0.0891, 0.8062], ["O", 0.3066, 0.9418, 0.438], ["O", 0.9519, 0.5778, 0.5347], ["Ti", 0.4726, 0.947, 0.9971], ["O", 0.6669, 0.7751, 0.7014], ["Be", 0.1002, 0.0928, 0.5528], ["O", 0.3917, 0.8057, 0.9414], ["Be", 0.7049, 0.6924, 0.8156], ["Be", 0.696, 0.6575, 0.6266], ["Ti", 0.0789, 0.6821, 0.5535], ["Be", 0.8206, 0.5618, 0.446], ["O", 0.0493, 0.3521, 0.6038], ["O", 0.8672, 0.1502, 0.4484], ["O", 0.3106, 0.3783, 0.6791], ["O", 0.5634, 0.0814, 0.9355], ["O", 0.0501, 0.7813, 0.0112], ["Be", 0.2464, 0.5205, 0.1058], ["Ti", 0.301, 0.2535, 0.8135], ["O", 0.2116, 0.8677, 0.7704], ["Ti", 0.4208, 0.6399, 0.9523], ["Be", 0.9399, 0.932, 0.6423], ["Ti", 0.0554, 0.3907, 0.9617]]}, "structure_after_r2scan": {"lattice_angstrom": [[10.667, -0.066, -0.08], [-0.066, 11.111, 0.125], [-0.08, 0.125, 11.12]], "sites_fractional": [["Be", 0.6755, 0.2315, 0.1567], ["O", 0.1852, 0.4263, 0.0649], ["Be", 0.2505, 0.0737, 0.4258], ["O", 0.3318, 0.7792, 0.2966], ["O", 0.4903, 0.9512, 0.2927], ["O", 0.5636, 0.8415, 0.1101], ["O", 0.0078, 0.0365, 0.9379], ["Be", 0.6752, 0.8822, 0.6226], ["O", 0.6419, 0.3558, 0.7906], ["Be", 0.3899, 0.2047, 0.2418], ["O", 0.4341, 0.5139, 0.0543], ["Ti", 0.5058, 0.3232, 0.623], ["O", 0.7895, 0.1659, 0.9099], ["O", 0.7175, 0.8905, 0.2922], ["Ti", 0.0556, 0.8673, 0.3787], ["O", 0.4536, 0.2012, 0.7309], ["O", 0.5506, 0.7367, 0.3514], ["O", 0.3944, 0.6405, 0.7938], ["O", 0.8202, 0.565, 0.306], ["O", 0.3348, 0.9839, 0.0923], ["O", 0.6478, 0.1139, 0.3813], ["O", 0.1326, 0.9042, 0.2318], ["O", 0.7326, 0.5753, 0.7385], ["O", 0.2586, 0.6522, 0.0142], ["O", 0.2271, 0.1628, 0.5433], ["Be", 0.7206, 0.6039, 0.0201], ["Ti", 0.907, 0.1096, 0.0643], ["O", 0.9099, 0.9615, 0.3517], ["Be", 0.2621, 0.66, 0.3406], ["Be", 0.9797, 0.29, 0.1836], ["Ti", 0.1028, 0.0015, 0.804], ["Ti", 0.9039, 0.8606, 0.9342], ["Ti", 0.3059, 0.939, 0.2527], ["O", 0.0964, 0.0434, 0.4217], ["Ti", 0.3769, 0.8366, 0.7444], ["O", 0.7956, 0.4971, 0.9742], ["Be", 0.9716, 0.0946, 0.3501], ["Be", 0.6109, 0.6166, 0.3904], ["O", 0.9135, 0.3742, 0.815], ["O", 0.1942, 0.6104, 0.651], ["O", 0.4687, 0.9658, 0.7233], ["Be", 0.8588, 0.4299, 0.294], ["Be", 0.1342, 0.4512, 0.2778], ["O", 0.9555, 0.2868, 0.0442], ["Ti", 0.4743, 0.3521, 0.0731], ["O", 0.4035, 0.3312, 0.4779], ["O", 0.8405, 0.7113, 0.8849], ["O", 0.7375, 0.9126, 0.9557], ["Be", 0.5845, 0.8419, 0.2546], ["O", 0.2333, 0.1145, 0.8213], ["Be", 0.6359, 0.4803, 0.7327], ["O", 0.0141, 0.8337, 0.5499], ["O", 0.3402, 0.5793, 0.4575], ["O", 0.0338, 0.5682, 0.9296], ["Be", 0.1173, 0.6733, 0.9821], ["Be", 0.9606, 0.4273, 0.5362], ["Be", 0.8902, 0.5814, 0.904], ["Ti", 0.4501, 0.8384, 0.4418], ["Be", 0.843, 0.6733, 0.2249], ["Be", 0.851, 0.8923, 0.2388], ["O", 0.8024, 0.9452, 0.5906], ["O", 0.8511, 0.3986, 0.4501], ["Be", 0.6774, 0.7938, 0.0342], ["Be", 0.6971, 0.0636, 0.9657], ["Be", 0.0294, 0.3456, 0.7443], ["O", 0.2484, 0.5488, 0.2469], ["O", 0.7583, 0.31, 0.26], ["O", 0.9636, 0.8811, 0.7805], ["O", 0.5418, 0.5016, 0.3396], ["O", 0.6135, 0.6752, 0.942], ["O", 0.9125, 0.9402, 0.1157], ["O", 0.3053, 0.1129, 0.3012], ["O", 0.518, 0.4941, 0.6449], ["O", 0.4057, 0.7541, 0.5924], ["O", 0.7048, 0.6182, 0.4987], ["O", 0.5241, 0.1781, 0.192], ["O", 0.1412, 0.3354, 0.8367], ["O", 0.3765, 0.3411, 0.2181], ["Ti", 0.3896, 0.4482, 0.3515], ["Be", 0.5545, 0.0758, 0.2836], ["O", 0.6384, 0.325, 0.0468], ["Ti", 0.2224, 0.3252, 0.5388], ["Ti", 0.7682, 0.3325, 0.8994], ["Ti", 0.3636, 0.5873, 0.6227], ["O", 0.1343, 0.7058, 0.4073], ["O", 0.1835, 0.3889, 0.3954], ["Ti", 0.7517, 0.2563, 0.4202], ["Ti", 0.7474, 0.9861, 0.4311], ["O", 0.0299, 0.0515, 0.6588], ["O", 0.9446, 0.7731, 0.2565], ["O", 0.7605, 0.7, 0.1131], ["O", 0.6424, 0.2835, 0.5485], ["O", 0.3825, 0.2869, 0.9545], ["O", 0.5948, 0.9136, 0.507], ["O", 0.9982, 0.4108, 0.2442], ["O", 0.9788, 0.1556, 0.22], ["O", 0.7393, 0.108, 0.11], ["Be", 0.0257, 0.8455, 0.1448], ["Be", 0.4975, 0.0812, 0.7909], ["O", 0.3036, 0.939, 0.4425], ["O", 0.9506, 0.5681, 0.537], ["Ti", 0.4712, 0.9449, 0.0171], ["O", 0.6609, 0.7715, 0.6995], ["Be", 0.0993, 0.0935, 0.5503], ["O", 0.4158, 0.8272, 0.916], ["Be", 0.7063, 0.6947, 0.8154], ["Be", 0.6983, 0.6564, 0.6287], ["Ti", 0.0746, 0.678, 0.5576], ["Be", 0.8216, 0.5553, 0.448], ["O", 0.0551, 0.3499, 0.6079], ["O", 0.8721, 0.1479, 0.4469], ["O", 0.3116, 0.3805, 0.6771], ["O", 0.5499, 0.0647, 0.924], ["O", 0.045, 0.785, 0.0204], ["Be", 0.2765, 0.5355, 0.1019], ["Ti", 0.3026, 0.2607, 0.8141], ["O", 0.2182, 0.879, 0.7625], ["Ti", 0.4244, 0.6565, 0.9484], ["Be", 0.94, 0.9272, 0.6437], ["Ti", 0.0607, 0.4032, 0.9659]]}, "run_times": ["r²SCAN and HSE06 on the channel's crystal in our DFT code (4 atoms): 11 s on 16 vCPUs (Intel Xeon).", "melt, quench and vibrations of the glass with PET-MAD, 6 runs (120 atoms): 2,439 to 3,404 s each on 4 vCPUs (AMD EPYC).", "r²SCAN relaxation of the glass in our DFT code, 6 runs (120 atoms): 126 to 853 s each on 16 vCPUs (AMD EPYC, Intel Xeon).", "levels of the glass in our DFT code, once with HSE06 and twice with dielectric-dependent PBE0, 6 runs (120 atoms): 189 to 798 s each on 16 vCPUs (AMD EPYC, Intel Xeon).", "melt and quench of the insulator on the channel with PET-MAD, 10 runs (309 atoms): 869 to 2,439 s each on 16 vCPUs (AMD EPYC, Intel Xeon).", "r²SCAN relaxation of the stack in our DFT code, 10 runs (399 atoms): 353 to 809 s each on 16 vCPUs (AMD EPYC, Intel Xeon)."]}